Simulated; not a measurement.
{"formula": "Ba2CuIrO6", "space_group": "I4/m", "property": "dielectric response", "method": {"name": "r²SCAN finite displacements for the vibrations and the Born charges, by forces and Berry phases, and HSE06 perturbation theory for the electronic permittivity, at 0 K, in its magnetic order and averaged over that order's domains", "program": "dft", "known_error": "In our tests of this method on magnetic insulators in which HSE06 gave a value, most of them with a U, the electronic permittivity was typically 5% from the measured one (12 crystals, whose mean errors reached 10%), and the static one typically 7% (15, many measured at room temperature, whose mean errors reached 21%), but no tested crystal had a moment on a 4d or 5d metal."}, "notes": ["Perturbation theory here doesn't take r²SCAN with spin, so the electronic permittivity is HSE06's, on the same structure.", "The indices and the reflectance, at normal incidence, hold well below the gap and above the vibrations, and the polarisability is by Clausius and Mossotti's relation. A single permittivity is a mean over directions, and the single index and the reflectance follow from the mean electronic permittivity. The principal indices are listed lowest first, and the birefringence is their spread.", "Tensors have x along a and y in the plane of a and b, and a Born tensor is that of the atom at its site's listed position, with a row for each direction of the field. An element's sites are numbered in the structure's order.", "The listed frequencies are harmonic, at Γ and transverse, with each degenerate set given once. Stability away from Γ wasn't calculated.", "The values leave out spin–orbit coupling.", "The remaining notes are on the crystal's structure and ground state.", "The magnetic orders were compared without spin–orbit coupling, which is strong on Ir, and can change which is lowest.", "r²SCAN can choose the wrong magnetic order, or give one to a crystal that really has none."], "caution": "Some of these results are doubtful; see the notes after them.", "values": {"static_permittivity": 25.1, "electronic_permittivity": 6.05, "ionic_permittivity": 19.1, "refractive_index": 2.46, "principal_refractive_indices": [2.311, 2.531, 2.531], "birefringence": 0.219, "reflectance_below_the_gap": 0.178, "electronic_polarisability_Å3_per_formula_unit": 19.9, "static_permittivity_tensor": [[21.8, 0, 0], [0, 21.8, 0], [0, 0, 31.8]], "electronic_permittivity_tensor": [[6.41, 0, 0], [0, 6.41, 0], [0, 0, 5.34]], "born_charges_e": [{"site": "Ba", "mean": 2.8, "tensor": [[2.74, -0.04, 0], [0.04, 2.74, 0], [0, 0, 2.93]]}, {"site": "Cu", "mean": 3.28, "tensor": [[3.75, -0.12, 0], [0.12, 3.75, 0], [0, 0, 2.36]]}, {"site": "Ir", "mean": 6.8, "tensor": [[7.42, -1.34, 0], [1.34, 7.42, 0], [0, 0, 5.57]]}, {"site": "O1", "mean": -2.54, "tensor": [[-1.95, -0.04, 0], [0.04, -1.95, 0], [0, 0, -3.7]]}, {"site": "O2", "mean": -2.65, "tensor": [[-3.56, -1.17, 0], [-1.98, -2.81, 0], [0, 0, -1.6]]}], "infrared_active_frequencies_cm-1": [107, 125, 130, 216, 270, 298, 313, 568, 573], "permittivity_that_each_adds": [7.21, 1.12, 0.21, 4.47, 0.08, 0.85, 2.89, 1.71, 0.53], "other_optical_frequencies_cm-1": [104, 108, 116, 149, 219, 358, 367, 524, 535, 710], "highest_polar_longitudinal_frequency_cm-1": 709}, "structure": {"cell": {"a": 5.53, "c": 8.709}, "sites": [["Ba", "4d", 0, 0.5, 0.25], ["Cu", "2a", 0, 0, 0], ["Ir", "2b", 0, 0, 0.5], ["O", "4e", 0, 0, 0.2785], ["O", "8h", 0.2308, 0.2727, 0]], "relaxed_in": "r²SCAN", "starting_structure": "a calculated one, made by putting other elements into a structure from the Materials Project or the Crystallography Open Database and relaxing it with the learned potential PET-OMat"}, "ground_state": {"method": "r²SCAN", "program": "dft", "energy_above_hull_meV_per_atom": 14, "magnetic_order": "antiferromagnetic"}, "notes_on_the_results": {"notes": ["Of the 19.1 that the ions add to the mean permittivity, 7.21 comes from the vibration at 107 cm⁻¹ (kinetic energy 51% Cu, 22% O and 18% Ir), 4.47 from that at 216 cm⁻¹ (59% Cu and 34% O) and 2.89 from that at 313 cm⁻¹ (69% O and 25% Ir). The polar vibrations' mean frequency, weighted by what each adds and taken over inverse squares, is 149 cm⁻¹.", "The lowest optical vibration's kinetic energy is 100% Ba, and the highest one's 100% O.", "Where the gap without exact exchange is narrow or closed, as it is here, HSE06's electronic permittivity can be far off.", "Whether it has a gap depends on its magnetic state, since it is a metal in at least one other that was tried.", "The structure's symmetry forbids piezoelectricity.", "For comparison, the crystal was relaxed again and calculated wholly in PBEsol, with a U of 7 eV on Cu and 2.5 eV on Ir. Its volume there is 1.6% smaller. Its gap on the k-mesh is then 0.47 eV. That gives a mean electronic permittivity of 10.27 and a static one of 28.7, with the lowest vibration at 104 cm⁻¹. That relaxation, and any run in PBEsol with phonons or Berry phases, count in this record's times, but not in its values.", "The remaining notes are on the crystal's structure and ground state.", "In its magnetic order, a distortion shifts atoms by up to 0.03 Å, which is averaged out in the structure that is given.", "Without a U, the gap in r²SCAN of a compound with moments on an open d shell can be several times too narrow."]}, "run_times": {"this_property": ["r²SCAN finite-difference Γ-point phonons with their ground state (20 atoms, 168 k-points, spin-polarised): 17 min on 16 vCPUs (AMD EPYC).", "r²SCAN single point with Berry-phase polarisation, 61 runs (20 atoms, 196 k-points, spin-polarised): 36 s to 2.7 min each on 16 vCPUs, summing to 87 min.", "HSE06 single point (20 atoms, 32 k-points, spin-polarised): 2.0 min on 16 vCPUs (Intel Xeon).", "HSE06 DFPT permittivity and Born charges with their ground state (20 atoms, 32 k-points, further k-points of its own for the field's response, spin-polarised): 17 min on 32 vCPUs (Intel Xeon).", "PBEsol+U single point, 8 runs (20 atoms, spin-polarised): from 18 s (24 k-points, light settings) to 33 s (32 k-points) on 4 vCPUs (AMD EPYC), summing to 3.5 min.", "PBEsol+U single point, 2 runs (20 atoms, spin-polarised): 46 s (192 k-points) and 47 s (168 k-points) on 16 vCPUs (AMD EPYC).", "PBEsol+U search for the lowest filling of the orbitals, 2 runs (20 atoms, 12 k-points, spin-polarised, light settings): 12 to 40 s each on 4 vCPUs (AMD EPYC).", "PBEsol+U relaxation (20 atoms, 90 k-points, spin-polarised, 7 steps): 50 s on 16 vCPUs (AMD EPYC).", "PBEsol+U single point with band energies, 3 runs (20 atoms, 168 k-points, spin-polarised): from 36 s (bands at 15 k-points) to 98 s (bands at 275 k-points) on 16 vCPUs (AMD EPYC), summing to 2.9 min.", "PBEsol+U DFPT Γ-point phonons, permittivity and Born charges with their ground state (20 atoms, 168 k-points, further k-points of its own for the field's response, spin-polarised): 8.6 min on 16 vCPUs (AMD EPYC).", "Together these used 41 vCPU-hours."]}}